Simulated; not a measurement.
{"subject": "Diffusion of one Mo adatom on bare MgO(100)", "series": ["Adatoms on bare MgO(100), in which the adatom changes", "Mo adatoms on bare faces of compounds and semiconductors, in which the substrate changes"], "substrate": "The cell has Mg₄₈O₄₈ and one adatom, in 11.87 × 11.87 Å at 90°, and is 19.7 Å high. The slab was cut from the bulk crystal, with 3 planes, of which the lowest is held. Its back is bare. Its lattice constants are r²SCAN+rVV10's. The clean slab was relaxed in each semilocal method, also from one random shake, which found nothing lower by over 0.02 eV.", "method": {"r²SCAN+rVV10": "Plane-wave PAW in the DFT code, with a cutoff of 570 eV (the middle of a smooth one), 2 × 2 k-points shifted off Γ, Gaussian smearing of 0.01 eV extrapolated to zero, and a dipole correction. Spin is collinear, with a free moment. Each site and saddle is converged to 0.03 eV/Å on DFT's own forces, and each saddle's DFT curvature along its path is negative or nearly zero, unless a doubt says otherwise. Forces had an SCF tolerance of 1e-6 eV an atom, which is looser than the default. Each energy had the default, and the program's search for lower electronic states.", "rev-vdW-DF2": "Converged in the same way in the same cell, with a cutoff of 510 eV. Its points began at r²SCAN+rVV10's, and it had no search of its own for other sites or paths.", "PBEsol": "Converged in the same way in the same cell, with a cutoff of 510 eV. Its points began at r²SCAN+rVV10's, and it had no search of its own for other sites or paths.", "HSE06+D3(BJ)": "Single points on r²SCAN+rVV10's structures, at 510 eV, with the search for lower electronic states. D3 has its published weights, under which its coefficients can jump along a path, so the barriers are HSE06's without it. Only each route's highest saddle was repeated.", "search": "The learned potential PET-MAD-S v1.6.0 and then PET-OMat-S v1.0.0, corrected to this case's 21 r²SCAN+rVV10 points, proposed the structures. From 6 unlike places it found 1 site and traced 1 path between sites. Exchange with the surface's atoms isn't covered. Every energy here is DFT's, but which sites a saddle joins, and the stability of each point in other directions, rest on that corrected potential. Routes that stop at a minimum beneath the surface weren't sought.", "left_out": "The energies have no zero-point or thermal part, and no spin–orbit coupling. The cell is neutral, and the surface has no defects but those named."}, "known_errors": ["Against 87 measured barriers on flat faces, mostly of metals, r²SCAN+rVV10's median error is 26% (0.08 eV), more often too high than too low, which misses our mark of 20%. Between cases that share an adatom or a substrate and differ by over 0.1 eV, it has the right order in 169 of 186 pairs, with a mean error of 47% of the mean difference. The measurements have errors too, and those of different laboratories sometimes differ severalfold. Only 9 of them aren't on metals (Ge(001), Si(001), TiO2(110), graphene), and there the median error is 31% (0.09 eV), or 26% in PBEsol.", "Against 26 measured adsorption energies of metal atoms, nearly all on metals, r²SCAN+rVV10's median error is 26% (0.53 eV; always guessing the measured median gives 15%), and it binds too strongly in 21. That misses our mark of 10%.", "A harder search from other starts, begun on another potential, was made for 19 random cases of this sort (4 slower ones, on the less symmetric faces above all, had not ended, and may do worse). It changed 1 of 18 barriers by over 0.03 eV (+0.12 eV), and 3 more had a value in only one of the searches. Rearranged structures are only met by chance, and it met one over 0.1 eV below the usual search's lowest in 4 of those cases. In one its lowest site was 0.1 eV (3%) lower.", "Thicker or wider slabs of this sort weren't tried with an adatom."], "meanings": "An adsorption energy is from the clean slab and the free atom, and is negative where the atom binds. A barrier for hopping is the highest saddle on the lowest route that was found from the adatom's lowest site to a copy of it, less that site's energy. A structure counts as rearranged, and not as a site, if an atom of the slab has left its place, or if the adatom lies over 2 Å below where it would touch the slab from above (by covalent radii).", "energies_eV": {"barrier for hopping, in the easiest direction": {"r²SCAN+rVV10": 0.15, "rev-vdW-DF2": 0.141, "PBEsol": 0.18, "HSE06": 0.144}, "adsorption energy": {"r²SCAN+rVV10": -0.637, "rev-vdW-DF2": -0.596, "PBEsol": -0.592, "HSE06+D3(BJ)": -0.843}}, "agreement_between_methods": ["The barrier for hopping spans 0.039 eV among these 4 methods, or 25% of their mean size.", "The adsorption energy spans 0.251 eV among these 4 methods, or 38% of their mean size.", "They agree on the sign of each energy that more than one of them gives."], "rates_per_second": {"about": "At 25, 100, 250 and 400 °C, for crossing one copy of that saddle from the site that its barrier counts from, by transition-state theory with no tunnelling or recrossing. Every method takes r²SCAN+rVV10's prefactors, which treat the adatom alone, on a held slab, as a quantum harmonic oscillator. The prefactors haven't been checked against measurements, and an error of 0.1 eV in a barrier changes a rate 49-fold at 25 °C and 5.6-fold at 400 °C.", "hopping, in the easiest direction": {"prefactor": "8.2e11, 8.2e11, 8.2e11, 8.2e11 (from vibrations of 0.9, 0.9 and 2.6 THz at the site, and 1.2 and 2.0 THz across the saddle)", "note": "The barrier is under 3 kT from 400 °C in r²SCAN+rVV10, rev-vdW-DF2 and HSE06. The motion is then no longer by separate hops, and the rate is only a scale.", "r²SCAN+rVV10": "2.4e9, 7.8e9, 3.0e10, 6.2e10", "rev-vdW-DF2": "3.4e9, 1.0e10, 3.6e10, 7.2e10", "PBEsol": "7.5e8, 3.1e9, 1.5e10, 3.7e10", "HSE06": "3.0e9, 9.3e9, 3.4e10, 6.9e10", "fastest_over_slowest": "4.6, 3.4, 2.4, 2"}}, "routes_in_r²SCAN+rVV10": {"barrier for hopping, in the easiest direction": "Routes of this height span the whole plane. On the corrected potential one of them has 1 move, of 3.0 Å, and advances by (-3.0, 0.0) Å."}, "sites_and_saddles_in_r²SCAN+rVV10": {"lowest site": {"nearest_neighbours_A": "1 O at 2.47, 4 Mg at 3.32", "height_over_the_clean_slab's_outermost_atom_A": 2.51, "most_displaced_atom_of_the_slab": "O, by 0.04 Å", "adatom's_Bader_charge_e": -0.03, "adatom's_Hirshfeld_moment_muB": 5.46, "cell's_moment_muB": 6.0, "highest_filled_and_lowest_empty_level_at_the_sampled_k_points_from_the_vacuum_eV": {"r²SCAN+rVV10": [-3.64, -2.05], "HSE06+D3(BJ)": [-3.88, -2.1]}, "atoms_around_the_adatom_A": "Mo 0.00 0.00 0.00; O 0.00 0.00 -2.47; Mg -1.51 -1.50 -2.55; Mg -1.51 1.51 -2.55; Mg 1.51 -1.51 -2.55; Mg 1.51 1.51 -2.55; O 0.00 -2.97 -2.52; O -2.97 0.00 -2.52; O 2.97 0.00 -2.52; O 0.00 2.97 -2.52"}, "saddle of the hop": {"energy_over_the_lowest_site_eV": 0.15, "nearest_neighbours_A": "1 O at 2.97, 1 O at 2.98, 1 Mg at 3.06, 1 Mg at 3.07", "height_over_the_clean_slab's_outermost_atom_A": 2.6, "most_displaced_atom_of_the_slab": "Mg, by 0.04 Å", "adatom's_Bader_charge_e": -0.02, "adatom's_Hirshfeld_moment_muB": 5.51, "cell's_moment_muB": 6.0, "highest_filled_and_lowest_empty_level_at_the_sampled_k_points_from_the_vacuum_eV": {"r²SCAN+rVV10": [-4.19, -1.79], "HSE06+D3(BJ)": [-4.25, -1.85]}, "adatom's_rough_share_of_the_motion_along_the_path": 0.96, "atoms_around_the_adatom_A": "Mo 0.00 0.00 0.00; O -1.47 -0.01 -2.58; O 1.48 -0.01 -2.58; Mg 0.01 1.51 -2.66; Mg 0.01 -1.52 -2.66; O -1.48 2.96 -2.61; O 1.49 2.96 -2.61; O -1.48 -2.98 -2.61; Mg -2.96 1.48 -2.63; O 1.49 -2.98 -2.61; Mg -2.96 -1.50 -2.63; Mg 2.98 1.48 -2.63; Mg 2.98 -1.50 -2.63"}}, "clean_surface": {"band_edges_on_a_Γ_centred_2x2_mesh_from_the_vacuum_eV": {"r²SCAN+rVV10": [-5.46, -1.36], "HSE06+D3(BJ)": [-6.11, -1.22]}, "the_same_at_the_k_points_of_the_adatom's_runs,_which_can_miss_the_edges": {"r²SCAN+rVV10": [-5.54, -1.15], "HSE06+D3(BJ)": [-6.19, -1.01]}}, "free_atom": {"moment_muB": {"r²SCAN+rVV10": 6.0, "rev-vdW-DF2": 6.0, "PBEsol": 6.0, "HSE06+D3(BJ)": 6.0}}, "run_times": ["r²SCAN+rVV10 relaxation of a clean slab (96 atoms): 101 s on 16 vCPUs (AMD EPYC).", "search for sites and paths on the learned potential PET-MAD-S v1.6.0 (97 atoms): 116 s on 8 vCPUs (AMD EPYC).", "r²SCAN+rVV10 single points that steer the search in the DFT code, 6 runs (97 atoms): 85 to 277 s each on 16 vCPUs (AMD EPYC).", "search for sites and paths on the learned potential PET-OMat-S v1.0.0, corrected to the DFT points so far, 3 runs (97 atoms): 107 to 192 s each on 8 vCPUs (AMD EPYC, Intel Xeon).", "r²SCAN+rVV10 points that settle a minimum, and its search for lower states, in the DFT code (97 atoms): 320 s on 16 vCPUs (AMD EPYC).", "r²SCAN+rVV10 points that settle a saddle, and its search for lower states, in the DFT code (97 atoms): 493 s on 16 vCPUs (AMD EPYC).", "r²SCAN+rVV10 single point of a clean slab, with the search for lower states, in the DFT code (96 atoms): 78 s on 16 vCPUs (AMD EPYC).", "r²SCAN+rVV10 states of a free atom in the DFT code (1 atoms): 34 s on 8 vCPUs (AMD EPYC).", "r²SCAN+rVV10 single point of a clean slab, for its band edges, in the DFT code (96 atoms): 11 s on one H200.", "r²SCAN+rVV10 single points for the adatom's vibrations in the DFT code, 2 runs (97 atoms): 245 s each on 16 vCPUs (AMD EPYC).", "rev-vdW-DF2 relaxation of a clean slab, 2 runs (96 atoms): 23 to 86 s each on 16 vCPUs (AMD EPYC).", "rev-vdW-DF2 single point of a clean slab, with the search for lower states, in the DFT code (96 atoms): 56 s on 16 vCPUs (AMD EPYC).", "rev-vdW-DF2 states of a free atom in the DFT code (1 atoms): 24 s on 8 vCPUs (AMD EPYC).", "rev-vdW-DF2 points that settle a minimum, and its search for lower states, in the DFT code (97 atoms): 147 s on 16 vCPUs (AMD EPYC).", "rev-vdW-DF2 points that settle a saddle, and its search for lower states, in the DFT code (97 atoms): 713 s on 16 vCPUs (AMD EPYC).", "PBEsol relaxation of a clean slab, 2 runs (96 atoms): 11 to 59 s each on 16 vCPUs (AMD EPYC).", "PBEsol single point of a clean slab, with the search for lower states, in the DFT code (96 atoms): 64 s on 16 vCPUs (AMD EPYC).", "PBEsol states of a free atom in the DFT code (1 atoms): 13 s on 8 vCPUs (AMD EPYC).", "PBEsol points that settle a minimum, and its search for lower states, in the DFT code (97 atoms): 244 s on 16 vCPUs (AMD EPYC).", "PBEsol points that settle a saddle, and its search for lower states, in the DFT code (97 atoms): 665 s on 16 vCPUs (AMD EPYC).", "HSE06+D3(BJ) single point of a clean slab, with the search for lower states, in the DFT code (96 atoms): 37 s on one H200.", "HSE06+D3(BJ) states of a free atom in the DFT code (1 atoms): 25 s on 8 vCPUs (AMD EPYC).", "HSE06+D3(BJ) single point of a clean slab, for its band edges, in the DFT code (96 atoms): 11 s on one H200.", "HSE06+D3(BJ) single points, with the search for lower states, in the DFT code (97 atoms): 76 s on one H200."]}